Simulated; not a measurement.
{"formula": "Ba5PbS6", "space_group": "C2/m", "property": "relaxed structure and formation energy", "method": {"name": "r²SCAN+rVV10", "program": "dft"}, "notes": ["A learned potential took the relaxation's first steps, and DFT finished it. No distortion of lower symmetry was looked for, except any that an order of spins or orbitals brings, so the crystal may be unstable against one.", "The values with spin–orbit coupling rest on a further run, with no atom moved. All the others leave it out. In our tests on four compounds of Pb, formation energies lay 0.12 eV per atom below measured enthalpies on average without the coupling, and 0.03 below with it.", "The hull is built from a list of measured and predicted phases of these elements, in the same method. Most of those were relaxed by a learned potential and then loosely by DFT, which in a few left the potential's cell as it was.", "Without spin–orbit coupling, which lowers free atoms of Tl, Pb, Bi and Po, the cohesive energy is too high.", "A label such as Ba1 counts that element's sites, in the structure's order.", "The formation energy is relative to bcc Ba, fcc Pb and orthorhombic S₈.", "Our list of phases has no other structure of this formula, so none was compared.", "The gap in r²SCAN+rVV10 is typically 20 to 30% too narrow, by our tests."], "structure": {"cell": {"a": 7.741, "b": 13.405, "c": 7.735, "beta": 109.48}, "sites": [["Ba", "2a", 0, 0, 0], ["Ba", "4g", 0, 0.3342, 0], ["Ba", "4h", 0, 0.1668, 0.5], ["Pb", "2d", 0, 0.5, 0.5], ["S", "4i", 0.2558, 0, 0.7458], ["S", "8j", 0.2452, 0.3369, 0.7463]], "relaxed_in": "r²SCAN+rVV10", "before_relaxation": {"source": "a calculated one from the Alexandria database", "space_group": "C2/m", "cell": {"a": 7.821, "b": 13.542, "c": 7.812, "beta": 109.48}, "sites": [["Ba", "2a", 0, 0, 0], ["Ba", "4g", 0, 0.3345, 0], ["Ba", "4h", 0, 0.1672, 0.5], ["Pb", "2d", 0, 0.5, 0.5], ["S", "4i", 0.2558, 0, 0.7456], ["S", "8j", 0.2453, 0.3369, 0.7465]]}}, "values": {"formation_energy_eV_per_atom": -2.145, "energy_above_hull_meV_per_atom": 8, "cohesive_energy_eV_per_atom": 4.87, "band_gap_eV": 2.56, "gap_is_direct": false, "least_direct_gap_eV": 2.73, "density_g_per_cm3": 4.77, "volume_Å3_per_atom": 31.53, "magnetic_order": "none", "formation_energy_with_spin_orbit_eV_per_atom": -2.124, "band_gap_with_spin_orbit_eV": 2.54, "least_direct_gap_with_spin_orbit_eV": 2.72, "dimensions_of_bonding": 3, "is_polar": false, "nearest_neighbours_Å": {"Pb–S": 3.1, "Ba–S": 3.15}, "neighbours": {"Ba1": "6 S (4 at 3.15 and 2 at 3.22 Å) [BaS₆ octahedron]", "Ba2": "6 S (4 at 3.15 and 2 at 3.23 Å) [BaS₆ octahedron]", "Ba3": "6 S at 3.17 Å [BaS₆ octahedron]", "Pb": "6 S at 3.10 Å [PbS₆ octahedron]", "S1": "1 Pb at 3.10 Å and 5 Ba (2 at 3.15, 2 at 3.17 and 1 at 3.22 Å)", "S2": "1 Pb at 3.10 Å and 5 Ba (2 at 3.15, 2 at 3.17 and 1 at 3.23 Å)"}, "lowest_mixture_of_other_formulas": [{"formula": "Ba3PbS4", "space_group": "Cmcm", "share_of_atoms": 0.667, "formation_energy_eV_per_atom": -2.004, "structure_is_by_analogy": true}, {"formula": "BaS", "space_group": "Fm-3m", "share_of_atoms": 0.333, "formation_energy_eV_per_atom": -2.448, "structure_is_from": "the Materials Project"}], "energy_above_that_mixture_meV_per_atom": 8}, "notes_on_the_results": {"notes": ["Through their 6 S, Ba1 and Ba2 each share edges with 10 Ba and 2 Pb, and corners with 4 Ba (Ba–S–Ba 178°) and 2 Pb. Through its 6 S, Ba3 shares edges with 9 Ba and 3 Pb, and corners with 6 Ba (Ba–S–Ba 178°). Through its 6 S, Pb shares edges with 12 Ba, and corners with 6 Ba.", "The relaxed crystal is itself among the listed phases, one from Alexandria.", "No moments survive from a start with parallel spins.", "The band gap is indirect, from the zone-boundary point k = (0, 0, 0.5) to the zone-boundary point k = (0.5, 0.5, −0.5). The least direct gap lies at the zone-boundary point k = (0.5, 0.5, −0.5). Here k is in the reciprocal axes of the conventional cell."], "on_the_method": {"known_error": "On compounds with a large volume per atom in our tests, it missed measured formation enthalpies by 0.06 eV per atom and volumes by 1.7% on average. Its competing phases and elements may have used any of our builds. Put on one zero, their energies agreed within 0.13 meV per atom in nine of ten, but about one magnetic run in fifty ended in another state."}}, "run_times": {"relaxation_and_ground_state": ["The learned potential PET-MAD, first guess at the structure, which DFT may not use (12 atoms): 18 s on 4 vCPUs (AMD EPYC).", "r²SCAN+rVV10 single point, 2 runs (12 atoms, 3×3×3 k-mesh): 5 s and 16 s (spin-polarised) on 4 vCPUs.", "r²SCAN+rVV10 relaxation, 2 runs (12 atoms): 8 s (3×3×3 k-mesh, 5 steps) and 10 s (5×5×5 k-mesh, 2 steps) on 16 vCPUs (Intel Xeon).", "r²SCAN+rVV10 single point with band energies, 2 runs (12 atoms, 3×3×3 k-mesh): 11 s (bands at 73 k-points) and 13 s (bands at 81 k-points) on 16 vCPUs.", "r²SCAN+rVV10 single point with band energies (12 atoms, 3×3×3 k-mesh, bands at 22 k-points): 15 s on 4 vCPUs (Intel Xeon).", "r²SCAN+rVV10+SOC single point with band energies (12 atoms, 3×3×3 k-mesh, bands at 9 k-points): 10 s on 16 vCPUs (Intel Xeon).", "Together these used 17 vCPU-minutes."]}}